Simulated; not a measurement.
{"formula": "Bi2AmO4At", "space_group": "P4/mmm", "property": "band gap", "method": {"name": "HSE06, without phonons or spin–orbit coupling", "program": "our DFT code", "known_error": "We have no test on such magnets, and in our tests on four magnetic dioxides of actinides HSE06 missed the measured gap by 0.3 eV on average."}, "notes": ["Whether the gap is direct is judged in the zone of the magnetic cell, which is twice as large as the crystal's primitive cell and folds its bands.", "With americium this gap may depend on the code: in our one test, of its diiodide, VASP's was 0.4 eV narrower than our DFT code's.", "Spin–orbit coupling, which is left out, may narrow or close this gap.", "In our tests on 266 insulators with bismuth, it took 0.45 eV off the gap in the median, and up to 1.7.", "HSE06 with spin–orbit coupling isn't set up here for magnets.", "The remaining notes are on the crystal's structure and ground state.", "Nearly all the compounds of Am and At from which the hull is built are copies of like elements' compounds, so a missing competing phase is likelier than usual.", "Spin–orbit coupling, left out unless a result names it, is strong in At. In our r²SCAN tests it raised four astatides' formation energies by 0.2 eV per At atom, lowered KAtF₄'s by as much, and narrowed the astatides' gaps by up to 0.9 eV.", "A partly filled 5f shell has several states in r²SCAN, and a calculation can end in one that is up to 0.1 eV per atom above the lowest, with another gap and another ranking of the magnetic orders. In our tests, r²SCAN's volumes for metals with moments on americium ran from 4 to 15% too large. In our tests against measurement, r²SCAN bound trivalent americium too weakly, by about 0.8 eV for each Am atom, and tetravalent by 0.4. So it can make americium divalent where it really isn't.", "The ground state's moments on americium are the spins alone, without the orbital moments that spin–orbit coupling brings. In trivalent americium, the usual kind, the orbital moment cancels the spin, so americium may really have no moment.", "DFT can miss strong correlation in the 5f bands of americium, so the real states at the Fermi level may be quite different.", "Without a U, r²SCAN can turn an insulating oxide or halide with moments into a metal.", "r²SCAN can give a metal moments that are too large, or that the real one lacks, and can choose the wrong order."], "structure": {"cell": {"a": 3.978, "c": 9.888}, "sites": [["Bi", "2g", 0, 0, 0.2535], ["Am", "1c", 0.5, 0.5, 0], ["O", "4i", 0, 0.5, 0.1462], ["At", "1d", 0.5, 0.5, 0.5]], "relaxed_in": "r²SCAN", "starting_structure": "a guess, made by putting other elements into another crystal's structure, with its cell estimated from like compounds, by learned potentials and a fit to DFT's volumes"}, "values": {"band_gap_eV": 1.19, "gap_type": "indirect", "least_direct_gap_eV": 1.51, "band_gap_with_spin_orbit_eV": null}, "ground_state": {"method": "r²SCAN", "program": "our DFT code", "energy_above_hull_meV_per_atom": 0, "band_gap_eV": 0.0, "band_gap_with_spin_orbit_eV": 0.0, "magnetic_order": "antiferromagnetic"}, "notes_on_the_results": {"notes": ["The structure was relaxed as a metal's, since r²SCAN leaves it no gap.", "The remaining notes are on the crystal's structure and ground state.", "Spin–orbit coupling takes the ground state's density of states at the Fermi level from 0.03 to 0.14 per eV per atom."]}, "run_times": {"this_property": ["Our DFT code, HSE06 single point with band energies (16 atoms, 75 k-points, bands at 5 k-points, spin-polarised): 12 min on 16 vCPUs (Intel Xeon).", "Our DFT code, HSE06 single point with band energies (16 atoms, 75 k-points, bands at 5 k-points, spin-polarised): 5.5 min on 32 vCPUs (Intel Xeon).", "Our DFT code, PBEsol+U single point, 2 runs (16 atoms, 9 k-points, spin-polarised): 13 to 14 s each on 4 vCPUs (Intel Xeon).", "Our DFT code, PBEsol+U search for the lowest filling of the orbitals (16 atoms, 9 k-points, spin-polarised, light settings): 9 s on 4 vCPUs (Intel Xeon).", "Together these used 6.1 vCPU-hours."]}}